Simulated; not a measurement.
{"formula": "Nb2C", "space_group": "Pnma", "property": "dilute substitutional solute", "of": {"solute": "Al"}, "method": {"name": "r²SCAN supercell, relaxed in a fixed cell and corrected for its strain", "program": "dft", "known_error": "In pure non-magnetic metals, plain r²SCAN missed 22 measured heats of solution by 0.13 eV on average and up to 0.5, 32 changes of volume by 0.6 Å³ and up to 3.8, with transition metals' the worst, and 18 bindings with a vacancy by 0.07 eV and up to 0.2, and all three heats at saturation were 0.3 to 0.7 eV too high; no compound was checked."}, "notes": ["One atom of Al took the place of one of Nb or C in a supercell of 72 atoms that repeats every 10.0 Å, and the atoms were relaxed in the fixed cell. Each of three unlike sites was calculated.", "An element's sites are numbered in the order in which the structure lists them."], "values": {"replaces": "Nb", "site": ["Nb", "4c", 0.0461, 0.25, 0.246], "heat_of_solution_from_its_element_eV": 1.25, "chemical_potential_of_the_replaced_atom_for_that_heat_from_its_element_eV": -0.29, "heat_of_solution_at_saturation_eV": 1.88, "change_of_volume_Å3_per_solute_atom": -2.3}, "structure": {"cell": {"a": 10.973, "b": 3.093, "c": 4.976}, "sites": [["Nb", "4c", 0.0461, 0.25, 0.246], ["Nb", "4c", 0.2033, 0.25, 0.7348], ["C", "4c", 0.3757, 0.25, 0.4902]], "relaxed_in": "r²SCAN", "starting_structure": "a calculated one from the Materials Project"}, "ground_state": {"method": "r²SCAN", "program": "dft", "energy_above_hull_meV_per_atom": 0, "magnetic_order": "none"}, "notes_on_the_results": {"notes": ["Its heat of solution on Nb1 is 1.25 eV, counted from fcc Al (space group Fm-3m). That is for the growth of the host that favours the solute most, with a chemical potential, counted from the element at 0 K, of −0.29 eV for Nb, in equilibrium with solid Nb₆C₅ from the Materials Project. The heat would be 1.27 eV on Nb2 and 3.47 eV on C, in the growth that favours each. So those differences needn't be site preferences. The Al prefers the site of Nb1 to that of C by 2.81 eV where the host is grown poorest in Nb, and the site of Nb1 to that of C by 1.94 eV where it is poorest in C. At saturation the heat on Nb1 is 1.88 eV, with chemical potentials, counted from the elements at 0 K, of −0.63 eV for Al and −0.29 eV for Nb, in equilibrium with solid Nb₆C₅ from the Materials Project and solid Nb₃Al₂C from the Materials Project. The higher the heat at saturation, the less dissolves.", "With the Al on Nb1, relaxing moves the nearest atoms: 3 C by 0.02 Å outwards on average. The Al ends 0.05 Å off the site, and as nearest neighbours has 3 C at 2.24 Å. By the cell's stress and the host's bulk modulus, each atom of Al would shrink the crystal by 2.3 Å³, or 16% of a mean atom's volume. This state has no moments, and no run started with one on the solute.", "On Nb2 the Al would change the volume by −2.5 Å³, and has 3 C at 2.19 to 2.28 Å. On C it would change the volume by +12.9 Å³, and has 6 Nb at 2.40 to 2.48 Å.", "No site between the atoms was calculated. Each cell was relaxed again after the Al had been pushed 0.3 Å off its place, so that no symmetry could hold it. That gained no more than 0.02 eV. A lower form may still have been missed. Zero-point motion and the entropy of vibrations are left out."]}, "run_times": {"this_property": ["Choice of a supercell: 2 s on 16 vCPUs (Intel Xeon).", "r²SCAN single point, 9 runs: from 10 s (12 atoms, 864 k-points) to 3.2 min (72 atoms, 144 k-points) on 16 vCPUs (AMD EPYC), summing to 14 min.", "r²SCAN relaxation in a fixed cell, 9 runs (72 atoms, 3×3×3 k-mesh): from 55 s (4 steps) to 2.2 min (6 steps) on 16 vCPUs, summing to 13 min.", "Together these used 7.2 vCPU-hours.", "Its runs, timed or not, include those on the perfect crystal, but not any shared ones behind its elements' energies and its competing phases."]}}